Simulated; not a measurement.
{"formula": "La2Rh2Sn", "space_group": "P4/mbm", "property": "relaxed structure and formation energy", "method": {"name": "r²SCAN", "program": "dft", "known_error": "On alloys and other crystals with few anions or none in our tests, it missed measured formation enthalpies by 0.05 eV per atom and volumes by 1.5% on average. Its competing phases and elements may have used any of our builds. Put on one zero, their energies agreed within 0.13 meV per atom in nine of ten, but about one magnetic run in fifty ended in another state."}, "notes": ["A learned potential took the relaxation's first steps, and DFT finished it. No distortion of lower symmetry was looked for, except any that an order of spins or orbitals brings, so the crystal may be unstable against one.", "The values with spin–orbit coupling rest on a further run, with no atom moved. All the others leave it out.", "The hull is built from a list of measured and predicted phases of these elements, in the same method. Most of those were relaxed by a learned potential and then loosely by DFT, which in a few left the potential's cell as it was.", "In our tests the cohesive energies of 22 transition metals missed by 0.4 eV per atom on average, and a compound carries its elements' errors in proportion.", "The states at the Fermi level are averaged over about 0.1 eV.", "The formation energy is relative to double hcp La, fcc Rh and grey Sn.", "r²SCAN puts grey tin, the reference for Sn, about 0.1 eV per atom too far below white tin, the metal (against the real difference in Mehl et al., arXiv:2010.07168). So a metal's formation energy can be about 0.1 eV too high for each Sn atom, as our fit to measured intermetallics also finds, with a wide scatter. That changes its energy above the hull only where elemental Sn is a competing phase."], "structure": {"cell": {"a": 7.63, "c": 3.996}, "sites": [["La", "4g", 0.1731, 0.6731, 0], ["Rh", "4h", 0.3633, 0.8633, 0.5], ["Sn", "2b", 0, 0, 0.5]], "relaxed_in": "r²SCAN", "before_relaxation": {"source": "a calculated one from the Alexandria database", "space_group": "P4/mbm", "cell": {"a": 7.678, "c": 3.987}, "sites": [["La", "4g", 0.1719, 0.6719, 0], ["Rh", "4h", 0.3639, 0.8639, 0.5], ["Sn", "2b", 0, 0, 0.5]]}}, "values": {"formation_energy_eV_per_atom": -0.84, "energy_above_hull_meV_per_atom": 47, "cohesive_energy_eV_per_atom": 5.24, "band_gap_eV": 0.0, "states_at_fermi_level_per_eV_per_atom": 0.56, "unenhanced_sommerfeld_coefficient_mJ_per_K2_per_mol_of_atoms": 1.32, "density_g_per_cm3": 8.6, "volume_Å3_per_atom": 23.26, "magnetic_order": "none", "formation_energy_with_spin_orbit_eV_per_atom": -0.838, "band_gap_with_spin_orbit_eV": 0.0, "states_at_fermi_level_with_spin_orbit_per_eV_per_atom": 0.57, "dimensions_of_bonding": 3, "is_polar": false, "nearest_neighbours_Å": {"La–Rh": 2.86, "Rh–Sn": 2.96}, "neighbours": {"La": "6 Rh (2 at 2.86 and 4 at 3.11 Å), 4 Sn at 3.46 Å and 7 La (1 at 3.74, 4 at 3.99 and 2 at 4.00 Å)", "Rh": "6 La (2 at 2.86 and 4 at 3.11 Å), 1 Rh at 2.95 Å and 2 Sn at 2.96 Å", "Sn": "4 Rh at 2.96 Å and 8 La at 3.46 Å [distorted cuboctahedron]"}, "shortest_distances_of_other_pairs_Å": {"Sn–Sn": 4.0}, "lowest_mixture_of_other_formulas": [{"formula": "LaRhSn", "space_group": "P-62m", "share_of_atoms": 0.6, "formation_energy_eV_per_atom": -0.937, "structure_is_from": "the Materials Project"}, {"formula": "LaRh", "space_group": "P6_3/mmc", "share_of_atoms": 0.4, "formation_energy_eV_per_atom": -0.812, "structure_is_from": "Alexandria"}], "energy_above_that_mixture_meV_per_atom": 47}, "notes_on_the_results": {"notes": ["Another structure of this formula, one from Alexandria in space group C2/c, lies 41 meV per atom below the crystal. That structure has a formation energy of −0.880 eV per atom and 23.5 Å³ per atom, and is listed with 10 atoms in its primitive cell. On its own mesh of k-points, that structure's gap is zero in r²SCAN.", "No lower state came from starting with parallel or opposed spins."]}, "run_times": {"relaxation_and_ground_state": ["The learned potential PET-MAD, first guess at the structure, which DFT may not use (10 atoms): 16 s on 4 vCPUs (AMD EPYC).", "r²SCAN single point, 9 runs (10 atoms): from 13 s (160 k-points, light settings) to 54 s (160 k-points, spin-polarised, light settings) on 4 vCPUs (Intel Xeon), summing to 4.2 min.", "r²SCAN single point, 3 runs (20 atoms, 96 k-points, spin-polarised, light settings): 19 to 29 s each on 16 vCPUs (Intel Xeon), summing to 74 s.", "r²SCAN relaxation (10 atoms, 160 k-points, 5 steps): 11 s on 16 vCPUs (Intel Xeon).", "r²SCAN single point with band energies (10 atoms, 180 k-points, bands at 118 k-points): 18 s on 16 vCPUs (Intel Xeon).", "r²SCAN single point with density of states (10 atoms, 108 k-points, 864-point k-mesh for the density of states): 19 s on 4 vCPUs (Intel Xeon).", "r²SCAN+SOC single point with density of states (10 atoms, 108 k-points, 864-point k-mesh for the density of states): 37 s on 16 vCPUs (Intel Xeon).", "Together these used 57 vCPU-minutes."]}}